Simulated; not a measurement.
{"formula": "Ti3BiH", "space_group": "Pm-3m", "property": "electric field gradients and quadrupole couplings", "method": {"name": "r²SCAN", "program": "dft", "known_error": "In our tests on 74 crystals, none a known magnet or with a U, 83 quadrupole couplings lay typically 10% from the measured ones, but small ones can be far off, and in four salts with nearly degenerate d orbitals Fe's Mössbauer splittings were mostly 1.6 to 3 times too large."}, "notes": ["The gradients are for atoms at rest. Vzz is the tensor's principal value of largest size. A coupling is the size of eQVzz/h, for the isotope's tabulated quadrupole moment Q (Stone, IAEA, INDC(NDS)-0833, 2021).", "Spin–orbit coupling is left out, which can move the gradients at and beside Bi. In our tests it moved some heavy elements' by next to nothing, and Bi's in Bi₂Se₃ by over half.", "The gradients are those of the magnetic state, whose order, uneven filling of the orbitals or slight distortion can give a site a gradient or an asymmetry that the structure's symmetry forbids. Where it makes a site's atoms differ, the largest is given. An NQR line leaves out the hyperfine field of that order, which would split it.", "Our tests had no ²H."], "caution": "The crystal's structure or ground state is in some doubt; see the notes after the results.", "structure": {"cell": {"a": 4.213}, "sites": [["Ti", "3c", 0, 0.5, 0.5], ["Bi", "1a", 0, 0, 0], ["H", "1b", 0.5, 0.5, 0.5]], "relaxed_in": "r²SCAN", "starting_structure": "a calculated one, made by putting other elements into a structure from the Materials Project or the Crystallography Open Database and relaxing it with the learned potential PET-OMat"}, "values": {"sites": {"Ti": {"Vzz_1e21_V_per_m2": -5.19, "asymmetry": 0.07, "Vzz_axis": "along ⟨100⟩ (towards a neighbouring H)", "isotope": "49Ti", "quadrupole_coupling_size_MHz": 31.0, "highest_NQR_line_MHz": 6.64}, "Bi": {"Vzz_1e21_V_per_m2": null}, "H": {"Vzz_1e21_V_per_m2": 0.0}}}, "ground_state": {"method": "r²SCAN", "program": "dft", "energy_above_hull_meV_per_atom": 19, "magnetic_order": "antiferromagnetic"}, "notes_on_the_results": {"notes": ["In 10²¹ V/m², Vzz comes out as +0.55 (asymmetry 0.00) at Bi. That isn't given as a value, since this run lacks the harder PAW data that we use for that element.", "Among the atoms of Ti, Vzz lies along 3 different directions.", "The remaining notes are on the crystal's structure and ground state.", "DFT often gives a metal weak moments that the real one lacks, so this one's may not be real.", "In its magnetic order, a distortion strains the crystal by up to 0.2%, which is averaged out in the structure that is given."]}, "run_times": {"this_property": ["r²SCAN single point with electric field gradients, 2 runs (10 atoms, spin-polarised): 42 s (11×11×11 k-mesh) and 1.9 min (14×14×14 k-mesh) on 16 vCPUs (Intel Xeon)."]}}